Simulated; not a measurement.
{"formula": "Ge2V2O7", "space_group": "C2/c", "property": "orbital make-up of the electronic states", "method": {"name": "r²SCAN+U (U = 1 eV on V), with Löwdin's projections of the states", "program": "our DFT code", "known_error": "In our tests on eleven compounds of Cr to Ni, VASP's U, which acts on other orbitals than our DFT code's, gave the d states 1 to 9 points more of the valence edge, in one made the lowest empty state another band's, and moved the d states' centre up by up to 0.4 eV and the anion's p down by up to 0.6 in the five where those were compared, while another choice of orbitals often changes a share by 10 to 60% of itself."}, "notes": ["Our DFT code projects the states on free atoms' orbitals, made orthogonal by Löwdin's method, and our own script averages over energy, so counts and shares are approximate.", "A shell's centre is the mean energy of the middle 80% of its filled states, over all its element's atoms, and its marks are the means around their 10% and 90% points. Its count includes its share of the bonds, so a formally empty shell has one too.", "What a shell has below the lowest energy that is counted, as in the 2s bands of N, O and F, is left out, so its count can be short.", "Energies are from the valence-band top, and states are counted down to −12 eV, or −17 for Ge 4s. A shell may have gaps between its marks, so its centre is a mean and needn't be a level. Weight in a distant band can pull a mark far out, and the centre too.", "The U lowers the filled states of the shell that it acts on and raises the empty ones, so these figures depend on its size.", "The shares of the highest filled and the lowest empty state are means over any states that are degenerate with them. Those within 0.3 eV can differ, since a flatter band nearby can outweigh that state.", "The rest of the states lies in shells that aren't named, such as most elements' outer s, or in no orbital, as between the atoms. Most metals' empty p shells aren't projected on, so their neighbours' counts and shares take in part of that weight.", "The remaining notes are on the crystal's structure and ground state.", "In our tests on oxides, the gap in r²SCAN with a U missed measured ones by 0.5 eV on average, and was about as often too wide as too narrow.", "r²SCAN+U can choose the wrong magnetic order, or give one to a crystal that really has none."], "caution": "The crystal's structure or ground state is in some doubt; see the notes after the results.", "values": {"filled_shells": {"Ge 4s": {"electrons_per_atom": 0.5, "centre_eV": -9.25, "lower_mark_eV": -10.0, "upper_mark_eV": -6.6}, "Ge 4p": {"electrons_per_atom": 0.9, "centre_eV": -6.11, "lower_mark_eV": -7.3, "upper_mark_eV": -3.9}, "V 3d": {"electrons_per_atom": 3.1, "centre_eV": -2.35, "lower_mark_eV": -6.2, "upper_mark_eV": 0.0}, "O 2p": {"electrons_per_atom": 5.0, "centre_eV": -4.47, "lower_mark_eV": -7.4, "upper_mark_eV": -2.7}}, "shares_within_0.3_eV_of_the_valence_band_top_percent": {"V 3d": 75, "O 2p": 21, "Ge 4p": 1, "Ge 4s": 1, "the rest": 2}, "shares_within_0.3_eV_of_the_conduction_band_bottom_percent": {"V 3d": 76, "O 2p": 14, "Ge 4s": 2, "Ge 4p": 1, "the rest": 6}, "shares_of_the_highest_filled_state_percent": {"V 3d": 72, "O 2p": 24, "Ge 4s": 1, "Ge 4p": 1, "the rest": 2}, "shares_of_the_lowest_empty_state_percent": {"V 3d": 77, "O 2p": 11, "Ge 4s": 5, "Ge 4p": 1, "the rest": 7}}, "structure": {"cell": {"a": 7.238, "b": 8.256, "c": 9.985, "beta": 110.05}, "sites": [["Ge", "8f", 0.1966, -0.0024, 0.2058], ["V", "8f", 0.0529, 0.3268, 0.9795], ["O", "4e", 0, 0.0752, 0.25], ["O", "8f", 0.099, 0.4776, 0.1354], ["O", "8f", 0.1482, 0.1833, 0.6152], ["O", "8f", 0.245, 0.1518, 0.099]], "relaxed_in": "r²SCAN+U (U = 1 eV on V)", "starting_structure": "a calculated one from the Materials Project"}, "ground_state": {"method": "r²SCAN+U", "program": "our DFT code", "energy_above_hull_meV_per_atom": 58, "magnetic_order": "antiferromagnetic"}, "notes_on_the_results": {"notes": ["The remaining notes are on the crystal's structure and ground state.", "The electrons with a U may settle in several states, and this is the lowest that a search found in this cell."]}, "run_times": {"this_property": ["Our DFT code, r²SCAN+U single point with density of states (22 atoms, 75 k-points, 726-point k-mesh for the density of states, spin-polarised): 2.1 min on 16 vCPUs (AMD EPYC)."]}}